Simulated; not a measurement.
{"formula": "Ca4Al6O12(SO4)", "space_group": "I-43m", "property": "orbital make-up of the electronic states", "method": {"name": "r²SCAN, with Löwdin's projections of the states", "program": "our DFT code", "known_error": "In our tests on 61 crystals, our DFT code and VASP agreed within 0.05 eV on a centre and 1 point on a share nine times in ten, but another choice of orbitals often changes a share by 10 to 60% of itself, and typically moves a centre by 0.1 eV, or by 0.3 for an early metal's d and 0.7 for a metal's p."}, "notes": ["Our DFT code projects the states on free atoms' orbitals, made orthogonal by Löwdin's method, and our own script averages over energy, so counts and shares are approximate.", "A shell's centre is the mean energy of the middle 80% of its filled states, over all its element's atoms, and its marks are the means around their 10% and 90% points. Its count includes its share of the bonds, so a formally empty shell has one too.", "What a shell has below the lowest energy that is counted, as in the 2s bands of N, O and F, is left out, so its count can be short.", "Energies are from the valence-band top, and states are counted down to −12 eV. A shell may have gaps between its marks, so its centre is a mean and needn't be a level. Weight in a distant band can pull a mark far out, and the centre too.", "The shares of the highest filled and the lowest empty state are means over any states that are degenerate with them. Those within 0.3 eV can differ, since a flatter band nearby can outweigh that state.", "The empty d shell of Ca is projected on for the shares, and not for the counts.", "The d shell of Ca is wide enough to take in part of the neighbours' states, so its weight in the filled states can be too high.", "The remaining notes are on the crystal's structure and ground state.", "The gap in r²SCAN is typically 20 to 30% too narrow, by our tests."], "caution": "Some of these results are doubtful; see the notes after them.", "structure": {"cell": {"a": 9.328}, "sites": [["Ca", "8c", 0.2644, 0.2644, 0.2644], ["Al", "12d", 0.25, 0.5, 0], ["S", "2a", 0, 0, 0], ["O", "8c", 0.4082, 0.4082, 0.4082], ["O", "24g", 0.157, 0.157, 0.4627]], "relaxed_in": "r²SCAN", "starting_structure": "a calculated one from the Materials Project"}, "values": {"filled_shells": {"Al 3p": {"electrons_per_atom": 0.7, "centre_eV": -2.89, "lower_mark_eV": -4.1, "upper_mark_eV": -1.3}, "S 3p": {"electrons_per_atom": 1.2, "centre_eV": -6.02, "lower_mark_eV": -6.1, "upper_mark_eV": -3.8}, "O 2p": {"electrons_per_atom": 5.2, "centre_eV": -2.07, "lower_mark_eV": -4.9, "upper_mark_eV": -0.4}}, "shares_within_0.3_eV_of_the_valence_band_top_percent": {"O 2p": 98, "Ca 3d": 1, "the rest": 1}, "shares_within_0.3_eV_of_the_conduction_band_bottom_percent": {"Ca 3d": 3, "O 2p": 2, "Al 3p": 2, "the rest": 93}, "shares_of_the_highest_filled_state_percent": {"O 2p": 98, "the rest": 2}, "shares_of_the_lowest_empty_state_percent": {"Ca 3d": 3, "the rest": 97}}, "ground_state": {"method": "r²SCAN", "program": "our DFT code", "energy_above_hull_meV_per_atom": 53, "magnetic_order": "none"}, "notes_on_the_results": {"notes": ["The rest of the states lies in shells that aren't named, such as most elements' outer s, or in no orbital, as between the atoms. At the conduction-band bottom it is so large that the named shells are a poor description. Most metals' empty p shells aren't projected on, so their neighbours' counts and shares take in part of that weight.", "The remaining notes are on the crystal's structure and ground state.", "Another structure of this formula, one from the Materials Project in space group Aem2, lies 43 meV per atom below the crystal."]}, "run_times": {"this_property": ["Our DFT code, r²SCAN single point with density of states, 2 runs (27 atoms, 4×4×4 k-mesh, 9×9×9 k-mesh for the density of states): 42 to 49 s each on 16 vCPUs (Intel Xeon).", "Of these, the runs added for the analysis of the shells (methods run: r²SCAN) used 11 vCPU-minutes.", "Of these, the runs added for the analysis of the band edges (methods run: r²SCAN) used 13 vCPU-minutes.", "A calculation may also rest on runs that weren't added for it."]}}